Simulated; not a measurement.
{"formula": "Ba4HfRu3O12", "space_group": "R-3m", "property": "surface energy and band edges", "of": {"face": "(1 0 -1 1)", "termination": "half a plane of Hf, with Ba at 0.64 Å beneath it as cut"}, "method": {"name": "r²SCAN on a slab, with HSE06 for the band edges that are marked so", "program": "dft", "known_error": "Magnets with a gap are untested, and on ten faces of other crystals ionisation energies were on average 0.8 eV too low in r²SCAN and 0.4 eV off in HSE06, and up to 1.7 and 1.1 too low."}, "notes": ["The slab was started in the crystal's magnetic order, and no other was tried at the face.", "The band edges are the crystal's own, and leave out the face's states in the gap.", "The moments are sizes, for each element's outermost atoms, however deep those lie. Each is within a sphere whose radius is about 0.4 of its atom's shortest bond, so a change in that bond at the face changes the value by that alone.", "The cut leaves half of one plane on each side, and a face that ends in a whole plane can have very different values.", "The cut breaks 24.7 Ba–O (2.82 to 3.06 Å) and 5.3 Hf–O (2.07 Å) bonds per nm², for the two new faces together.", "The slab's atoms weren't shaken in DFT, so any distortion that orders the orbitals at the face may have been missed. In our tests with a U on six faces whose ions have a choice of orbitals, shaking lowered two surface energies, by 12 and 23%.", "The slab is bare and stoichiometric. A learned potential (PET-OMat) chose its cut and starting positions, from which r²SCAN relaxed it, with its middle held. A reconstruction may have been missed.", "The values leave out spin–orbit coupling.", "The remaining notes are on the crystal's structure and ground state.", "The magnetic orders were compared without spin–orbit coupling, which is strong on Ru, and can change which is lowest.", "r²SCAN can choose the wrong magnetic order, or give one to a crystal that really has none."], "caution": "The crystal's structure or ground state is in some doubt; see the notes after the results.", "structure": {"cell": {"a": 5.8, "c": 28.844}, "sites": [["Ba", "6c", 0, 0, 0.1288], ["Ba", "6c", 0, 0, 0.2867], ["Hf", "3a", 0, 0, 0], ["Ru", "3b", 0, 0, 0.5], ["Ru", "6c", 0, 0, 0.4125], ["O", "18h", 0.1553, 0.8447, 0.4555], ["O", "18h", 0.1641, 0.8359, 0.6259]], "relaxed_in": "r²SCAN", "starting_structure": "a guess, made by putting other elements into another crystal's structure, and relaxing or resizing it with learned potentials", "slab": {"atoms": 200, "thickness_A": 24.7, "surface_cell": {"a": 10.18, "b": 11.6, "gamma": 106.5}}}, "values": {"surface_energy_J_per_m2": 1.34, "ionisation_energy_eV": 3.64, "electron_affinity_eV": 3.3, "ionisation_energy_hse06_eV": 4.48, "electron_affinity_hse06_eV": 3.12, "gap_at_face_eV": 0.07, "filled_surface_states_above_valence_top_eV": 0.27, "tensile_surface_stress_averaged_over_directions_N_per_m": 0.5, "outer_atoms_move_out_from_slab_middle_A": {"Hf": -0.21}, "moment_within_spheres_of_topmost_atoms_μB": {"Ru": 1.08}, "their_moment_within_spheres_in_the_crystal_μB": {"Ru": 1.12}}, "ground_state": {"method": "r²SCAN", "program": "dft", "energy_above_hull_meV_per_atom": 0, "magnetic_order": "antiferromagnetic", "kind_of_order_is_decided_in_this_method": false}, "notes_on_the_results": {"notes": ["Another cut of this face gives 1.34 J/m², as the mean of its two sides.", "The remaining notes are on the crystal's structure and ground state.", "The magnetic order is undecided, since the states that were compared may fill their orbitals differently.", "Without a U, the gap in r²SCAN of a compound with moments on an open d shell can be several times too narrow."]}, "run_times": {"this_property": ["The learned potential PET-OMat, first guess at the structure, which DFT may not use (40 atoms): 10 s on 4 vCPUs (Intel Xeon).", "The learned potential PET-OMat, screening and relaxations of candidate slabs, 5 runs: from 13 s (at most 96 atoms) to 9.3 min (at most 200 atoms, 9 faces) on 16 vCPUs, summing to 18 min.", "r²SCAN relaxation in a fixed cell, 7 runs (spin-polarised, cell with vacuum): from 2.5 min (80 atoms, 12 k-points, 7 steps) to 30 min (120 atoms, 6 k-points, 13 steps) on 16 vCPUs, summing to 1.8 h.", "r²SCAN relaxation in a fixed cell, 2 runs (16 k-points, spin-polarised, cell with vacuum): 34 min (200 atoms, 7 steps) and 37 min (120 atoms, 15 steps) on 32 vCPUs (Intel Xeon).", "r²SCAN single point, 16 runs (spin-polarised): from 36 s (40 atoms, 60 k-points) to 30 min (200 atoms, 9 k-points, cell with vacuum) on 16 vCPUs, summing to 2.0 h.", "r²SCAN single point, 2 runs (30 k-points, spin-polarised, cell with vacuum): 28 min (120 atoms) and 42 min (200 atoms) on 32 vCPUs (Intel Xeon).", "r²SCAN single point with band energies, 5 runs (spin-polarised): from 22 s (40 atoms, 12 k-points, bands at 1 k-point) to 36 min (200 atoms, 9 k-points, bands at 14 k-points, cell with vacuum) on 16 vCPUs (Intel Xeon), summing to 63 min.", "r²SCAN single point with band energies (200 atoms, 30 k-points, bands at 14 k-points, spin-polarised, cell with vacuum): 77 min on 32 vCPUs (Intel Xeon).", "HSE06 single point with band energies (40 atoms, 12 k-points, bands at 6 k-points, spin-polarised): 2.7 min on 32 vCPUs (Intel Xeon).", "HSE06 single point, 2 runs (80 atoms, 6 k-points, spin-polarised, cell with vacuum): 24 to 50 min each on 16 vCPUs (Intel Xeon).", "HSE06 single point, 2 runs (120 atoms, 4 k-points, spin-polarised, cell with vacuum): 27 to 39 min each on 32 vCPUs (Intel Xeon).", "Together these used 254 vCPU-hours.", "These runs were for 4 cuts of its faces together."]}}